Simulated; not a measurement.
{"formula": "Ti6AlGe3", "space_group": "Cmcm", "property": "plasma frequency and Fermi velocity", "method": {"name": "r²SCAN", "program": "The DFT code and BoltzTraP2 26.3.1", "known_error": "In our tests on 28 metals, its plasma frequencies missed the measured ones by 13% in the median and were mostly too high, most of all in the magnets Fe and FeSn, at 1.7 and 2.6 times the measured."}, "notes": ["BoltzTraP2 interpolated the bands from 777 irreducible k-points. The sums over the Fermi surface are at 300 K, without spin–orbit coupling. The plasma frequency is Drude's, unscreened. All electrons are taken to have one mean free path λ, which isn't calculated. Correlations that make electrons heavier are left out.", "These are the figures of the magnetic order that is given, and can change much with that order."], "caution": "The crystal's structure or ground state is in some doubt; see the notes after the results.", "values": {"plasma_frequency_eV": 2.27, "rms_fermi_velocity_1e5_m_per_s": 2.08, "resistivity_times_mean_free_path_1e-16_ohm_m2": 21.3, "lowest_plasma_frequency_eV": 2.01, "highest_plasma_frequency_eV": 2.41, "resistivity_times_mean_free_path_along_best_axis_1e-16_ohm_m2": 19.6, "resistivity_times_mean_free_path_along_worst_axis_1e-16_ohm_m2": 25.0}, "structure": {"cell": {"a": 9.752, "b": 9.626, "c": 6.912}, "sites": [["Ti", "8e", 0.1746, 0, 0], ["Ti", "8f", 0, 0.3327, 0.0032], ["Ti", "8g", 0.2485, 0.25, 0.25], ["Al", "4c", 0, 0.8692, 0.25], ["Ge", "4c", 0, 0.1277, 0.25], ["Ge", "8g", 0.1314, 0.5013, 0.25]], "relaxed_in": "r²SCAN", "starting_structure": "a calculated one from the Alexandria database"}, "ground_state": {"method": "r²SCAN", "program": "dft", "energy_above_hull_meV_per_atom": 84, "magnetic_order": "antiferromagnetic"}, "notes_on_the_results": {"notes": ["The plasma frequency is 2.41 eV along a, 2.38 along c and 2.01 along b, with a root mean square of 2.27. On their own k-mesh, these sums have 0.75 states per eV and atom at the Fermi level.", "The resistivity times λ is 19.6 × 10⁻¹⁶ Ω m² along a, 20.0 along c and 25.0 along b, with a harmonic mean of 21.3.", "The remaining notes are on the crystal's structure and ground state.", "Only some starts reach its moments, and DFT often gives such a metal moments that the real one lacks, so this one's may not be real."]}, "run_times": {"this_property": ["r²SCAN single point with band energies, 8 runs (20 atoms, 250 k-points, spin-polarised): from 1.8 min (bands at 389 k-points) to 8.1 min (bands at 320 k-points) on 16 vCPUs, summing to 35 min.", "BoltzTraP2, band interpolation and Boltzmann transport, 4 runs (20 atoms, 24 bands): from 4 s (48 irreducible k-points) to 9 s (777 irreducible k-points) on 4 vCPUs (AMD EPYC), summing to 23 s.", "Together these used 9.3 vCPU-hours."]}}